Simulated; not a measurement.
{"formula": "PdAuO2", "space_group": "P6_3/mmc", "property": "plasma frequency and Fermi velocity", "method": {"name": "r²SCAN", "program": "The DFT code and BoltzTraP2 26.3.1", "known_error": "In our tests on 28 metals, its plasma frequencies missed the measured ones by 13% in the median and were mostly too high, most of all in the magnets Fe and FeSn, at 1.7 and 2.6 times the measured."}, "notes": ["BoltzTraP2 interpolated the bands from 595 irreducible k-points. The sums over the Fermi surface are at 300 K, without spin–orbit coupling. The plasma frequency is Drude's, unscreened. All electrons are taken to have one mean free path λ, which isn't calculated. Correlations that make electrons heavier are left out.", "These are the figures of the magnetic order that is given, and can change much with that order.", "The remaining notes are on the crystal's structure and ground state.", "Without a U, r²SCAN can turn an insulating oxide or halide with moments into a metal.", "r²SCAN can give a metal moments that are too large, or that the real one lacks, and can choose the wrong order."], "caution": "The crystal's structure or ground state is in some doubt; see the notes after the results.", "values": {"plasma_frequency_eV": 2.05, "rms_fermi_velocity_1e5_m_per_s": 2.66, "resistivity_times_mean_free_path_1e-16_ohm_m2": 33.7, "lowest_plasma_frequency_eV": 0.94, "highest_plasma_frequency_eV": 2.41, "resistivity_times_mean_free_path_along_best_axis_1e-16_ohm_m2": 24.4, "resistivity_times_mean_free_path_along_worst_axis_1e-16_ohm_m2": 141}, "structure": {"cell": {"a": 3.221, "c": 12.05}, "sites": [["Pd", "2a", 0, 0, 0], ["Au", "2c", "1/3", "2/3", 0.25], ["O", "4f", "1/3", "2/3", 0.0821]], "relaxed_in": "r²SCAN", "starting_structure": "a calculated one from the Alexandria database"}, "ground_state": {"method": "r²SCAN", "program": "dft", "energy_above_hull_meV_per_atom": 69, "magnetic_order": "antiferromagnetic"}, "notes_on_the_results": {"notes": ["The plasma frequency is 2.41 eV in the ab plane and 0.94 along c, with a root mean square of 2.05. On their own k-mesh, these sums have 0.31 states per eV and atom at the Fermi level.", "The resistivity times λ is 24.4 × 10⁻¹⁶ Ω m² in the ab plane and 141 along c, with a harmonic mean of 33.7.", "The remaining notes are on the crystal's structure and ground state.", "Another structure of this formula, one from the Materials Project in space group C2/m, lies 28 meV per atom below the crystal."]}, "run_times": {"this_property": ["r²SCAN single point with band energies, 5 runs (8 atoms, 900 k-points, spin-polarised): from 18 s (bands at 88 k-points) to 23 s (bands at 595 k-points) on 16 vCPUs (Intel Xeon), summing to 1.7 min.", "BoltzTraP2, band interpolation and Boltzmann transport, 3 runs (8 atoms, 6 bands): from 3 s (88 irreducible k-points) to 5 s (595 irreducible k-points) on 4 vCPUs (AMD EPYC), summing to 12 s.", "Together these used 28 vCPU-minutes."]}}